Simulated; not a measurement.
{"formula": "Cs3Pr2ScSe6", "space_group": "C2/m", "property": "effective masses", "method": {"name": "r²SCAN+rVV10 without spin–orbit coupling or phonons, as the bare bands' conductivity masses, averaged over each edge's carriers at 300 K", "program": "Our DFT code and BoltzTraP2 26.3.1", "known_error": "We have no test with 4f electrons in the core, and in our tests against HSE06 with spin–orbit coupling, r²SCAN's mean masses were 8% off for the electrons of 12 semiconductors and 13% off for the holes of nine, which were mostly too light."}, "notes": ["A carrier's mass is the harmonic mean over directions.", "The distance to the next band is the least at one k-point, among the states within 0.1 eV of the edge.", "Real 4f levels, which are left out, can lie within the gap, and then take the place of a band edge.", "Coordinates of k are in the reciprocal axes of the conventional cell.", "The remaining notes are on the crystal's structure and ground state.", "Pr is calculated as trivalent, with its 4f electrons held in the core, so their moment and levels are left out. Its PAW file is pslibrary's, regenerated with an added f projector that was set by agreement with VASP.", "The gap in r²SCAN+rVV10 is typically 20 to 30% too narrow, by our tests."], "values": {"electron_mass_mₑ": 0.55, "electron_masses_by_direction_mₑ": {"at 6° from the normal to the ab plane": 0.69, "across that direction": 0.5}, "electron_density_of_states_mass_mₑ": 1.3, "effective_density_of_conduction_states_at_300_K_per_cm3": 3.7e+19, "conduction_bottom_at": "zone-boundary point k = (0, 1, 0)", "distance_to_the_next_conduction_band_eV": 0.37, "hole_mass_mₑ": 0.81, "hole_masses_by_direction_mₑ": {"along a": 0.56, "along b": 0.6, "normal to the ab plane": 3.9}, "hole_density_of_states_mass_mₑ": 1.4, "effective_density_of_valence_states_at_300_K_per_cm3": 4.1e+19, "valence_top_at": "Γ", "distance_to_the_next_valence_band_eV": 0.0}, "structure": {"cell": {"a": 7.389, "b": 12.795, "c": 8.672, "beta": 106.53}, "sites": [["Cs", "2a", 0, 0, 0], ["Cs", "4g", 0, 0.3278, 0], ["Pr", "4h", 0, 0.1662, 0.5], ["Sc", "2d", 0, 0.5, 0.5], ["Se", "4i", 0.2514, 0, 0.69], ["Se", "8j", 0.2183, 0.3441, 0.6871]], "relaxed_in": "r²SCAN+rVV10", "starting_structure": "a calculated one from the Alexandria database"}, "ground_state": {"method": "r²SCAN+rVV10", "program": "our DFT code", "energy_above_hull_meV_per_atom": 21, "magnetic_order_without_4f_moments": "none"}, "run_times": {"this_property": ["Our DFT code, r²SCAN+rVV10 single point with band energies, 6 runs (12 atoms, 3×3×3 k-mesh): from 6 s (bands at 55 k-points) to 18 s (bands at 263 k-points) on 16 vCPUs, summing to 84 s.", "BoltzTraP2, band interpolation and Boltzmann transport (12 atoms, 6 bands, 632 irreducible k-points): 26 s on 4 vCPUs (AMD EPYC).", "Together these used 24 vCPU-minutes."]}}